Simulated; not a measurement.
{"formula": "CaAlF5", "space_group": "C2/c", "property": "electronic permittivity and Born charges", "method": {"name": "HSE06 perturbation theory, with the ions held, on the structure from r²SCAN", "program": "dft", "known_error": "In our tests of HSE06 on 19 crystals without moments, the electronic permittivity was typically 2% from the measured one, and at worst 35% too low."}, "notes": ["The indices and the reflectance, at normal incidence, hold well below the gap and above the vibrations, and the polarisability is by Clausius and Mossotti's relation. A single permittivity is a mean over directions, and the single index and the reflectance follow from the mean electronic permittivity. The principal indices are listed lowest first, and the birefringence is their spread.", "Tensors have x along a and y in the plane of a and b, and a Born tensor is that of the atom at its site's listed position, with a row for each direction of the field. An element's sites are numbered in the structure's order.", "The structure's stability wasn't tested in HSE06.", "The remaining notes are on the crystal's structure and ground state.", "The gap of a halide in r²SCAN is typically 25 to 35% too narrow, by our tests."], "values": {"electronic_permittivity": 1.91, "refractive_index": 1.38, "principal_refractive_indices": [1.381, 1.382, 1.386], "birefringence": 0.005, "reflectance_below_the_gap": 0.026, "electronic_polarisability_Å3_per_formula_unit": 5.08, "electronic_permittivity_tensor": [[1.91, 0, -0.01], [0, 1.91, 0], [-0.01, 0, 1.92]], "born_charges_e": [{"site": "Ca", "mean": 2.34, "tensor": [[2.38, 0, 0.01], [0, 2.28, 0], [0.02, 0, 2.34]]}, {"site": "Al", "mean": 2.94, "tensor": [[2.91, -0.09, -0.02], [-0.06, 2.96, 0.09], [-0.03, 0.09, 2.95]]}, {"site": "F1", "mean": -1.07, "tensor": [[-0.84, 0, 0.34], [0, -0.93, 0], [0.35, 0, -1.43]]}, {"site": "F2", "mean": -1.06, "tensor": [[-0.78, -0.05, 0.16], [-0.04, -1.39, 0.08], [0.15, 0.09, -1.03]]}, {"site": "F3", "mean": -1.04, "tensor": [[-1.45, -0.07, -0.33], [-0.06, -0.77, -0.01], [-0.33, -0.01, -0.9]]}]}, "structure": {"cell": {"a": 8.722, "b": 6.311, "c": 7.324, "beta": 114.95}, "sites": [["Ca", "4e", 0, 0.4553, 0.25], ["Al", "4a", 0, 0, 0], ["F", "4e", 0, 0.0598, 0.25], ["F", "8f", 0.0123, 0.2836, 0.9725], ["F", "8f", 0.2219, 0.0188, 0.6139]], "relaxed_in": "r²SCAN", "starting_structure": "a measured one from the Crystallography Open Database"}, "ground_state": {"method": "r²SCAN", "program": "dft", "energy_above_hull_meV_per_atom": 5, "magnetic_order": "none"}, "run_times": {"this_property": ["HSE06 single point (14 atoms, 16 k-points): 9 s on 16 vCPUs (AMD EPYC).", "HSE06 DFPT permittivity and Born charges with their ground state (14 atoms, 16 k-points): 1.9 min on 16 vCPUs (AMD EPYC).", "Together these used 34 vCPU-minutes."]}}